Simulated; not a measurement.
{"series": "Guests making the same hops into vacancies of amorphous Ru₈₀P₂₀, in which only the guest changes", "guest": "Zr", "host": "amorphous Ru₈₀P₂₀", "what": "One Zr atom on a site of Ru, hopping into a vacancy of that site's element beside it. A real glass needn't diffuse by vacancies, which can close up, above all when it's warm.", "method": "Plane-wave PAW DFT in our DFT code, in neutral cells at the host's own lattice, with a Gaussian smearing of 0.1 eV and no vibrational terms. r²SCAN relaxed the atoms to about 0.025 eV/Å, and ran climbing-image elastic bands to 0.06, at the one k-point (¼, ¼, ¼) and without the program's default test that a top has only one unstable direction. Its energies are single points with a search for lower electronic states, on a shifted 2×2×2 mesh, with a smooth cutoff centred on 510 eV, and are extrapolated to no smearing. PBEsol and RPBE have the same structures, scaled to the host's volume in that functional, with no relaxation or search of their own, so a very low barrier can come out negative. They start from r²SCAN's state, or for a foreign guest from V to Ni afresh, with a moment on it.", "search": "The learned potential PET-MAD-S 1.6 tried 96 random vacancies, each with up to three of its nearest like atoms. 89 stayed open at both ends of a hop with a barrier, and each took its easiest such hop. r²SCAN ran 12 of them for the host's own atom, and these are among those that it confirmed. So they aren't a fair sample of all its sites, and probably favour that atom over a guest. A guest starts from that atom's band. The potential also relaxed three bowed paths for it, and r²SCAN ran the lowest that went another way, if that was about as low. Other neighbours' hops, and the vacancy's way back round the guest, weren't tried.", "definitions": "The substitution energy is that of exchanging a host atom for the guest, with both elements as reservoirs. It and the binding count from any lower state to which the host relaxed once its atom was put back (host_settled_by_eV). A vacancy's formation energy is against its own element too. The binding is positive where the guest makes the vacancy cheaper to form. The barrier is the path's top over its start. The activation over the host's own atom is the guest's barrier, less that atom's on the same hop and less the binding. An element's reference is its crystal, relaxed in each functional: hexagonal close-packed Zr; hexagonal close-packed Ru. A rate is (kT/h) exp(−barrier/kT), with that prefactor assumed, for a guest that is already at the start. It ignores the hop back, and so is no rate of diffusion. Neighbours lie within 0.45 Å of the sum of the two covalent radii. Charges and volumes are Bader's, and are null where the program warned of unstable basins at or beside the guest, and for Be, whose charges proved erratic. Moments are Hirshfeld's, and in a host that is otherwise no magnet a small one on the cell alone may be an artefact. atoms_near lists those within 3.6 Å of the guest, by their x, y and z from it in Å. band is at the one k-point, and gives each image's distance of the guest from its start in Å, and its energy in eV. Of the other bands, an unfinished one was usually stopped as too high, so its top is no saddle, and one to no well ends under 0.05 eV below its top. band's_warnings are the program's own codes. estimated_change_at_a_relaxed_volume_eV comes from the pressures and the bulk modulus, and isn't included in any value.", "lab_check": "This missed its check. In 16 cases in Pd–Cu–Si and Fe–Ni–B glasses, changes between guests in the main method's mean activation over the host's own atom were set against those in measured activation energies of diffusion (as tabulated by Faupel et al., Rev. Mod. Phys., 2003). They were off by a mean of 0.92 eV, or 105% of their measured size, and 20 of the 45 over 0.3 eV had the right sign. No barrier, binding, substitution energy or vacancy's energy was checked by itself.", "known_errors": "Sites differ, and one guest's barriers in one host scatter by a median 60% of their mean. A missed path leaves a barrier too high. Twice as many bowed paths from another seed moved 48 barriers by a mean of 0.000 eV (0.0% of their mean size). Going from the one k-point to the mesh moved 1309 barriers of voids and vacancies by a mean of 0.05 eV (5% of their mean size), and a 3×3×3 mesh then moved 16 voids' barriers by a mean of 0.02 eV (1% of their mean size). VASP's r²SCAN, on the same structures, differed from 23 barriers by a mean of 0.005 eV (0.5% of their mean size). The test of a top's order left 13 voids' barriers unchanged, 12 of them in metallic glasses. Three more, in trial cells of nitrides, gave no comparison, as the repeat found a lower start. No larger cell was tried.", "the_host": {"cells": "3 periodic cells with no surface, chosen from four or five for a low energy and no strong Bragg peak, though so small a cell can be partly ordered or demixed. Learned potentials quenched them from the melt (NEP89, under 1 GPa, at about 2 and 40 K/ps). The learned PET-MAD-S 1.6 annealed each briefly and kept whichever of 500 or more local disturbances, swaps of unlike atoms among them, lowered it, and r²SCAN relaxed it to about zero stress. Such a glass can still settle further, and a deposited film can be more porous, less pure or crystalline.", "atoms_in_a_cell": {"P": 20, "Ru": 80}, "in_r²SCAN_without_spin": {"density_g_cm3": 10.66, "one_cell's_rough_bulk_modulus_GPa": 290, "states_at_the_Fermi_level_per_eV_and_atom": 0.82, "mean_Bader_charges_e": {"P": -0.18, "Ru": 0.04}}}, "over_the_hops": {"on_Ru_sites": {"substitution_energy_eV": {"count": 4, "mean": {"r²SCAN": -1.65, "PBEsol": -1.53, "RPBE": -1.5}, "r²SCAN's_range": [-2.05, -1.26], "r²SCAN's_standard_error": 0.16, "methods'_agreement_beyond_0.05_eV": {"on_each_member's_sign": {"agree": 4, "disagree": 0}, "on_each_pair's_order": {"agree": 6, "disagree": 0}}}, "binding_to_the_vacancy_eV": {"count": 2, "mean": {"r²SCAN": 0.3, "PBEsol": 0.32, "RPBE": 0.26}, "r²SCAN's_range": [0.23, 0.37], "r²SCAN's_standard_error": 0.07, "methods'_agreement_beyond_0.05_eV": {"on_each_member's_sign": {"agree": 2, "disagree": 0}, "on_each_pair's_order": {"agree": 1, "disagree": 0}}}, "barrier_eV": {"count": 2, "mean": {"r²SCAN": 0.51, "PBEsol": 0.44, "RPBE": 0.46}, "r²SCAN's_range": [0.17, 0.85], "r²SCAN's_standard_error": 0.34, "methods'_agreement_beyond_0.05_eV": {"on_each_member's_sign": {"agree": 2, "disagree": 0}, "on_each_pair's_order": {"agree": 1, "disagree": 0}}}, "activation_over_the_host's_own_atom_eV": {"count": 2, "mean": {"PBEsol": -1.09, "RPBE": -0.9}, "r²SCAN's_range": [-0.05], "r²SCAN's_standard_error": 0.91, "methods'_agreement_beyond_0.05_eV": {"on_each_member's_sign": {"agree": 1, "disagree": 0, "too_close_to_tell": 1}, "on_each_pair's_order": {"agree": 1, "disagree": 0}}}}}, "hops": [{"hop": 1, "cell": 1, "between_sites_of": "Ru", "doubts": ["Some of these results are doubtful; see the notes after them."], "barrier_eV": {"r²SCAN": 0.17, "PBEsol": 0.09, "RPBE": 0.13}, "end_over_start_eV": {"r²SCAN": -0.17, "PBEsol": -0.21, "RPBE": -0.2}, "substitution_energy_eV": {"r²SCAN": -1.59, "PBEsol": -1.43, "RPBE": -1.42}, "binding_to_the_vacancy_eV": {"r²SCAN": 0.37, "PBEsol": 0.4, "RPBE": 0.34}, "activation_over_the_host's_own_atom_eV": {"PBEsol": -2.1, "RPBE": -1.77}, "barrier_of_the_host's_own_atom_eV": {"PBEsol": 1.78, "RPBE": 1.57}, "vacancy's_formation_energy_with_no_guest_eV": {"r²SCAN": 1.56, "PBEsol": 1.79, "RPBE": 1.5}, "log10_of_the_hop's_rate_per_s": {"100 °C": {"r²SCAN": 10.6, "PBEsol": 11.7, "RPBE": 11.1, "spread": 1.1}, "400 °C": {"r²SCAN": 11.9, "PBEsol": 12.5, "RPBE": 12.2, "spread": 0.6}}, "in_r²SCAN": {"with_no_vacancy": {"distance_from_the_site_Å": 0.2, "neighbours": {"P": {"count": 1, "shortest_Å": 2.65, "mean_Å": 2.65}, "Ru": {"count": 12, "shortest_Å": 2.66, "mean_Å": 2.89}}, "charge_e": 1.63, "volume_Å³": 11.8, "moment_μB": 0.0}, "at_the_start": {"neighbours": {"P": {"count": 2, "shortest_Å": 2.7, "mean_Å": 2.94}, "Ru": {"count": 11, "shortest_Å": 2.63, "mean_Å": 2.9}}, "charge_e": 1.64, "volume_Å³": 12.5, "moment_μB": 0.0, "atoms_near": "Ru 1.39 0.26 2.21; Ru -0.94 1.85 -1.63; Ru -1.95 1.57 0.84; Ru 1.76 -1.99 0.26; P 0.58 -1.89 -1.83; Ru -0.72 -2.64 0.81; Ru -1.39 -0.70 -2.39; Ru -2.76 -1.03 0.10; Ru 2.88 0.66 -0.13; Ru -1.37 -0.32 2.65; Ru 1.40 1.61 -2.24; P -0.16 1.92 2.52"}, "at_the_top": {"neighbours": {"P": {"count": 2, "shortest_Å": 2.67, "mean_Å": 2.86}, "Ru": {"count": 10, "shortest_Å": 2.62, "mean_Å": 2.86}}, "charge_e": 1.65, "volume_Å³": 12.7, "moment_μB": 0.0}, "moving_most_across_the_top": "Ru, 7.3 Å from the guest", "at_the_end": {"neighbours": {"P": {"count": 2, "shortest_Å": 2.75, "mean_Å": 2.76}, "Ru": {"count": 10, "shortest_Å": 2.71, "mean_Å": 2.89}}, "charge_e": 1.66, "volume_Å³": 12.8, "moment_μB": 0.0}, "jump_Å": 2.01, "neighbours_left_behind": 7, "other_atoms_that_moved_over_1_Å": [], "band": [[0.0, 0.0], [0.2, 0.11], [0.3, 0.18], [0.3, 0.08], [0.4, -0.01], [0.5, 0.02], [1.0, 0.11], [1.5, -0.01], [2.0, -0.14]], "moved_with_spin": false, "rise_in_the_cell's_pressure_from_start_to_top_GPa": 0.05, "estimated_change_at_a_relaxed_volume_eV": {"barrier": 0.0}}, "notes_on_the_results": {"doubts": ["The motion across the top is chiefly that of other atoms, so the barrier of the hopping atom's own step may differ."]}}, {"hop": 2, "cell": 1, "between_sites_of": "Ru", "no_barrier": "The guest hardly rests at its start, as its path rises by under 0.05 eV, on the band or in the single points.", "no_binding": "The pair falls from its start with hardly any barrier, so that is no resting place.", "substitution_energy_eV": {"r²SCAN": -1.72, "PBEsol": -1.56, "RPBE": -1.54}, "barrier_of_the_host's_own_atom_eV": {"r²SCAN": 0.57, "PBEsol": 0.5, "RPBE": 0.5}, "vacancy's_formation_energy_with_no_guest_eV": {"r²SCAN": 1.53, "PBEsol": 1.74, "RPBE": 1.46}, "in_r²SCAN": {"with_no_vacancy": {"distance_from_the_site_Å": 0.1, "neighbours": {"P": {"count": 1, "shortest_Å": 3.19, "mean_Å": 3.19}, "Ru": {"count": 13, "shortest_Å": 2.67, "mean_Å": 2.94}}, "charge_e": 1.63, "volume_Å³": 12.2, "moment_μB": 0.0}, "at_the_start": {"neighbours": {"P": {"count": 1, "shortest_Å": 2.78, "mean_Å": 2.78}, "Ru": {"count": 12, "shortest_Å": 2.68, "mean_Å": 3.03}}, "charge_e": 1.71, "volume_Å³": 13.5, "moment_μB": 0.0, "cell's_moment_μB": 0.6, "atoms_near": "Ru -0.57 1.73 -1.96; Ru 0.02 -1.90 1.93; Ru 0.95 0.59 2.48; P 0.79 -0.06 -2.67; Ru -1.31 -2.43 -0.55; Ru 1.11 2.73 -0.04; Ru -2.41 -0.15 -1.80; Ru -2.48 1.72 -0.03; Ru 1.01 -2.18 -2.00; Ru -1.72 -0.13 2.65; Ru -0.97 2.35 1.89; P 0.78 -3.30 0.13; Ru 2.87 -1.00 1.65; Ru 2.25 1.71 -2.22"}}}, {"hop": 3, "cell": 2, "between_sites_of": "Ru", "doubts": ["Some of these results are doubtful; see the notes after them."], "barrier_eV": {"r²SCAN": 0.85, "PBEsol": 0.79, "RPBE": 0.78}, "end_over_start_eV": {"r²SCAN": 0.76, "PBEsol": 0.81}, "substitution_energy_eV": {"r²SCAN": -2.05, "PBEsol": -1.97, "RPBE": -1.9}, "binding_to_the_vacancy_eV": {"r²SCAN": 0.23, "PBEsol": 0.23, "RPBE": 0.19}, "activation_over_the_host's_own_atom_eV": {"r²SCAN": -0.05, "PBEsol": -0.09, "RPBE": -0.03}, "barrier_of_the_host's_own_atom_eV": {"r²SCAN": 0.67, "PBEsol": 0.65, "RPBE": 0.62}, "vacancy's_formation_energy_with_no_guest_eV": {"r²SCAN": 1.16, "PBEsol": 1.36, "RPBE": 1.12}, "log10_of_the_hop's_rate_per_s": {"100 °C": {"r²SCAN": 1.5, "PBEsol": 2.2, "RPBE": 2.3, "spread": 0.8}, "400 °C": {"r²SCAN": 6.8, "PBEsol": 7.2, "RPBE": 7.3, "spread": 0.5}}, "in_r²SCAN": {"with_no_vacancy": {"distance_from_the_site_Å": 0.3, "neighbours": {"P": {"count": 2, "shortest_Å": 2.65, "mean_Å": 2.75}, "Ru": {"count": 12, "shortest_Å": 2.65, "mean_Å": 2.91}}, "charge_e": 1.66, "volume_Å³": 12.1, "moment_μB": 0.0}, "at_the_start": {"neighbours": {"P": {"count": 2, "shortest_Å": 2.69, "mean_Å": 2.79}, "Ru": {"count": 12, "shortest_Å": 2.72, "mean_Å": 2.99}}, "volume_Å³": 12.9, "moment_μB": 0.0, "atoms_near": "P 1.16 2.41 0.20; Ru -2.18 1.21 -1.07; Ru -1.62 -1.90 1.07; Ru 2.75 0.05 0.27; Ru 1.31 -2.21 1.18; Ru -0.10 -2.49 -1.35; P -2.43 -1.22 -1.00; Ru -0.95 -0.46 -2.73; Ru 1.11 1.40 2.33; Ru -0.99 2.67 0.93; Ru -0.53 -0.65 3.02; Ru -2.79 0.68 1.43; Ru -0.30 2.02 -2.55; Ru 2.20 2.14 -1.73; P -1.14 1.52 2.99"}, "at_the_top": {"neighbours": {"P": {"count": 3, "shortest_Å": 2.69, "mean_Å": 2.89}, "Ru": {"count": 10, "shortest_Å": 2.48, "mean_Å": 2.97}}, "charge_e": 1.64, "volume_Å³": 13.0, "moment_μB": 0.0, "atoms_near": "Ru 2.04 0.51 1.31; Ru -1.83 -0.14 -1.80; P -0.11 2.53 0.91; Ru -1.45 -2.29 0.01; Ru 0.46 -1.71 2.19; P 0.07 -1.43 -2.50; Ru 0.71 0.91 -2.70; Ru -1.15 2.42 -1.50; Ru 1.46 2.62 -0.68; P 1.14 -2.87 0.22; Ru 2.92 0.64 -1.24; Ru -2.94 1.49 0.06; P -3.24 -0.83 0.00; Ru -2.39 -1.26 2.22"}, "moving_most_across_the_top": "the guest", "at_the_end": {"neighbours": {"P": {"count": 3, "shortest_Å": 2.71, "mean_Å": 2.8}, "Ru": {"count": 10, "shortest_Å": 2.46, "mean_Å": 2.96}}, "charge_e": 1.62, "volume_Å³": 12.8, "moment_μB": 0.0}, "jump_Å": 1.87, "neighbours_left_behind": 7, "other_atoms_that_moved_over_1_Å": [], "band": [[0.0, 0.0], [0.1, 0.06], [0.2, 0.16], [0.6, 0.4], [0.9, 0.6], [1.4], [1.7, 0.69], [1.9, 0.68]], "moved_with_spin": false, "rise_in_the_cell's_pressure_from_start_to_top_GPa": -0.09, "estimated_change_at_a_relaxed_volume_eV": {"barrier": 0.0}}, "notes_on_the_results": {"doubts": ["The end lies under 0.05 eV below the top, on the band or in the single points, so the guest may fall straight back."]}}, {"hop": 4, "cell": 3, "between_sites_of": "Ru", "no_barrier": "The guest hardly rests at its start, as its path rises by under 0.05 eV, on the band or in the single points.", "no_binding": "The pair falls from its start with hardly any barrier, so that is no resting place.", "substitution_energy_eV": {"r²SCAN": -1.26, "PBEsol": -1.16, "RPBE": -1.14}, "barrier_of_the_host's_own_atom_eV": {"r²SCAN": 1.0, "PBEsol": 0.92, "RPBE": 0.97}, "vacancy's_formation_energy_with_no_guest_eV": {"r²SCAN": 1.51, "PBEsol": 1.84, "RPBE": 1.46}, "in_r²SCAN": {"with_no_vacancy": {"distance_from_the_site_Å": 0.1, "neighbours": {"P": {"count": 2, "shortest_Å": 2.64, "mean_Å": 2.84}, "Ru": {"count": 13, "shortest_Å": 2.59, "mean_Å": 2.94}}, "charge_e": 1.61, "volume_Å³": 11.7, "moment_μB": 0.0}, "at_the_start": {"neighbours": {"P": {"count": 2, "shortest_Å": 2.7, "mean_Å": 2.72}, "Ru": {"count": 11, "shortest_Å": 2.58, "mean_Å": 2.94}}, "charge_e": 1.66, "volume_Å³": 12.6, "moment_μB": 0.0}}}], "run_times": ["r²SCAN relaxations and elastic bands in our DFT code, for a hop into a vacancy, 4 runs (99 atoms): 25 to 40 s each on one H200.", "searches for lower electronic states, and single points in r²SCAN, PBEsol and RPBE, in our DFT code, 6 runs (99 to 100 atoms): 35 to 132 s each on one H200.", "a search for paths on the learned potential PET-MAD-S 1.6, 4 runs (99 atoms): 73 to 795 s each on 4 vCPUs (AMD EPYC, Intel Xeon).", "r²SCAN relaxations and elastic bands in our DFT code, for a hop into a vacancy, 4 runs (99 atoms): 26 to 37 s each on one H100.", "searches for lower electronic states, and single points in r²SCAN, PBEsol and RPBE, in our DFT code, 9 runs (99 to 100 atoms): 33 to 113 s each on one H100.", "r²SCAN relaxations in our DFT code, of a guest on the host's site, 4 runs (100 atoms): 171 to 248 s each on 8 vCPUs (AMD EPYC 9755).", "r²SCAN relaxation of an element's crystal in our DFT code, 2 runs (2 atoms): 12 s each on 8 vCPUs (AMD EPYC).", "PBEsol relaxation of an element's crystal in our DFT code, 2 runs (2 atoms): 8 to 9 s each on 8 vCPUs (AMD EPYC).", "RPBE relaxation of an element's crystal in our DFT code, 2 runs (2 atoms): 8 to 9 s each on 8 vCPUs (AMD EPYC)."]}